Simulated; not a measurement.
{"formula": "SrMg3In2", "space_group": "C2/m", "property": "optical response and colour of a metal", "method": {"name": "r²SCAN", "program": "dft", "known_error": "In our tests on 21 metals, its reflectance near 633 nm missed the measured one by 4 percentage points in the median, but by 19 to 28 in copper, TiN and AuAl₂, and in an earlier test by 38 in VN."}, "notes": ["The spectrum is that of independent particles, without local fields or spin–orbit coupling. The free electrons' damping isn't calculated, but taken as 0.1 eV. The transitions between bands are smeared by 0.1 eV, and their lifetimes, which would smooth peaks and dips, are left out.", "A reflectance is a flat surface's at normal incidence, and the colour is that of its mirror reflection in daylight. They and ε are means over polarisations. The film is free-standing and has that mean ε, and the sunlight is AM1.5G. The sphere is far smaller than the wavelength, and a value for a range is a mean over photon energy.", "The lowest plasmon is taken as the first energy at which ε₁ rises through zero with an ε₂ under 2, or under 5 if that zero is sharp. The strongest peak of energy loss can lie far higher. Over 8 eV ε₁ often grazes zero, so the plasmon can be many eV wide, and another zero could have counted. Its energy hasn't been tested against measurement."], "values": {"unscreened_plasma_energy_of_free_electrons_eV": 3.92, "least_unscreened_plasma_energy_over_polarisations_eV": 2.89, "polarisation_of_plasmon_and_onset": "in the direction in which the crystal conducts best", "lowest_plasmon_eV": 10.71, "interband_onset_eV": null, "reflectance_percent": {"450 nm": 66, "550 nm": 61, "633 nm": 62, "650 nm": 62}, "permittivity_at_633_nm": {"ε1": -5.1, "ε2": 23}, "interband_ε2": {"0.5 eV": 42, "0.75 eV": 40, "1 eV": 34, "1.25 eV": 28, "1.5 eV": 26, "2 eV": 23, "3 eV": 12, "5 eV": 2.4}, "plasmonic_quality_−ε1/ε2_at_633_nm": 0.22, "colour_CIELAB": {"L*": 83, "a*": 1, "b*": -3, "C*": 4}, "sunlight_absorbed_by_an_opaque_piece_percent": 36, "daylight_through_a_10_nm_film_percent": 19, "width_of_hyperbolic_range_eV": 0.0, "absorption_of_a_small_sphere_in_water_um2_per_um3": {"400 to 700 nm": 14, "700 to 1350 nm": 4.8}, "mean_interband_ε2_from_800_to_2500_nm": 33}, "structure": {"cell": {"a": 17.156, "b": 4.739, "c": 8.996, "beta": 115.5}, "sites": [["Sr", "4i", 0.1485, 0, 0.0639], ["Mg", "4i", 0.0406, 0, 0.3714], ["Mg", "4i", 0.3144, 0, 0.5389], ["Mg", "4i", 0.4061, 0, 0.3175], ["In", "4i", 0.195, 0, 0.701], ["In", "4i", 0.4767, 0, 0.8322]], "relaxed_in": "r²SCAN", "starting_structure": "a calculated one from the Alexandria database"}, "ground_state": {"method": "r²SCAN", "program": "dft", "energy_above_hull_meV_per_atom": 18, "magnetic_order": "none"}, "notes_on_the_results": {"notes": ["The free electrons' plasma energy is 3.92 eV (4.5 along b, 4.1 at 9° from a and 2.9 nearly perpendicular to the ab plane). The plasmon is given for light polarised in the direction in which the crystal conducts best. That polarisation's ε₁ first rises through zero at 1.24 eV, but with an ε₂ of 17 that is too damped to count as a plasmon. The lowest zero that is sharp, or has little loss, is the plasmon at 10.71 eV.", "For light polarised in the direction in which the crystal conducts best, the ε₂ of the transitions between bands is already over 1 at 0.3 eV, the lowest energy that is looked at, so no onset is given. A clear window, in which it stays under 1 just above the plasmon, is looked for only where the plasmon lies under 5 eV.", "At 633 nm, by axis, ε is −9.5 + 18i at 5° from a, −8.6 + 24i along b and 2.7 + 28i nearly perpendicular to the ab plane. Depending on the polarisation, the reflectance runs from 58 to 64%, a contrast of 6 points.", "The absorption of a small sphere of it in water has no strong, clear peak between 0.5 and 5 eV, but rises to 213 μm² per μm³ by 5 eV. The sphere's plasmon needs ε₁ near −3.5 and a small ε₂.", "From 0.53 eV to 2.03 eV, ε₁ is negative for one polarisation and positive for another. But to count as hyperbolic it has to be larger in size than ε₂ in both, and no such range is 0.05 eV wide. Within that stretch it comes nearest at 1.45 eV, where ε is −15 + 31i along a and 11 + 23i along b."]}, "run_times": {"this_property": ["r²SCAN single point with independent-particle optics (12 atoms, 200 k-points, 100-point k-mesh for the optics, 168 bands, k·p interpolation between the k-points): 61 s on 16 vCPUs (AMD EPYC)."]}}